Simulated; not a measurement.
{"subject": "Segregation of Si in place of Al to the coincidence interface of Al3Sc(111) with Ru(0001)", "series": ["Guests in place of Al at the coincidence interface of Al3Sc(111) with Ru(0001), in which the guest changes", "Si in place of Al at the interfaces of Al3Sc (L12), in which the other material or the faces that meet changes"], "method": "Plane-wave PAW r²SCAN, at a cutoff of 450 eV, with no spin–orbit coupling, zero-point energy or entropy. The periodic cell has 124 sites and one guest for every 0.87 nm² of the interface, 10.0 Å from its images. Its size is fixed, and its second interface, whose atoms are held, is 14.1 Å away across the Al3Sc. The learned potential PET-MAD proposed forms at the interface from 48 starts. r²SCAN relaxed 9 of those forms, mostly the likeliest to be lowest. The perfect crystal, in a cell of 108 sites, was searched likewise. Throughout, the perfect crystal included, the guest replaces one Al atom. It may prefer another sort of site, which isn't compared here. A guest beside a vacancy wasn't tried, and a large one may lie lower there. Nor was it tried on the sites of the Ru or inside that, where it may lie lower. Relaxations ran to 0.015 eV/Å, looser than the program's default, on 4 k-points with a Gaussian smearing of 0.25 eV. Each energy is a single point on 27 k-points, at a smearing of 0.15 eV, with a search for lower electronic states, extrapolated to no smearing. In those the program solves a few k-points and interpolates to the rest, which isn't its default, and the search's trials take a coarser mesh. The other cells' meshes are about as dense. The other methods are such single points on r²SCAN's lowest structures, scaled to their own volume of Al3Sc: PBEsol (360 eV, lengths × 0.9961) and RPBE (360 eV, lengths × 1.0128). Neighbours are an element's atoms up to 1.25 times as far as its nearest. A segregation energy is a form's energy less that of the guest's lowest form in the perfect crystal, so a negative one means that the interface binds it. Whether the guest would dissolve or precipitate isn't tested.", "known_errors": "In our tests on 6 cases at interfaces, twice the area moved the lowest segregation energy by 0.04 eV on average (8% of the mean size, and at most 0.11 eV), and the change in the work of separation by 0.07 eV on average (8% of the mean size, and at most 0.18 eV). Harder searches on other potentials found a form over 0.05 eV lower, in the bulk or at the interface, in none of 20 random cases, and on the faces in 4 of 20. None of those tests had a compound wire or SiO2. ", "lab_check": "Too few measurements could be compared to pass or fail our segregation energies at interfaces. Against the only one, a loosely measured enthalpy at Al's interface with Al₂O₃, r²SCAN bound the guest too weakly, by 57% of the measured size.", "clean_interface": {"method": "r²SCAN", "surface_cells_of_wire_and_partner": [3, 13], "angle_between_their_shortest_lattice_vectors_deg": 16.1, "wire_strain_percent": 0, "partner_principal_strains_percent": [2.7, 2.7], "wire_thickness_A": 14.1, "partner_thickness_A": 8.5, "wire_atoms_in_a_full_layer": 12, "wire_atoms_added_at_the_interface": 0, "wires_outer_layers": [{"atoms": 12, "spacing_from_the_partners_first_layer_A": 2.17}], "pairs_across_the_interface": {"Al-Ru": {"shortest_A": 2.42, "within_3.2_A": {"pairs_per_nm2": 31.1, "mean_A": 2.71}}, "Sc-Ru": {"shortest_A": 2.45, "within_3.79_A": {"pairs_per_nm2": 15.0, "mean_A": 3.11}}}, "work_of_separation_J_m2": 3.97, "work_of_parting_one_layer_within_the_wire_J_m2": 2.54, "found_by": "learned potentials' searches over translations and the number of the wire's formula units, with the lowest forms relaxed in r²SCAN. The orientation and termination were chosen, and the interface was kept sharp."}, "in_the_perfect_crystal": [{"form": "in place of Al", "r²SCAN": {"site_without_the_guest": {"neighbours": "4 Sc at a mean 2.89 Å and 8 Al at a mean 2.89 Å", "Voronoi_volume_A3": 17.1}, "guest_to_neighbours_A": {"Sc": [2.83, 2.83, 2.83, 2.83], "Al": [2.9, 2.9, 2.9, 2.9, 2.91, 2.91, 2.91, 2.91]}, "guest_Voronoi_volume_A3": 16.8, "largest_move_of_the_host_A": 0.06, "guest_Bader_charge_e": -1.6}}], "at_the_interface": [{"form": "in place of Al, 1.0 Å from the plane", "such_places_per_nm2": 3.46, "r²SCAN": {"site_without_the_guest": {"neighbours": "3 Ru at a mean 2.69 Å, 6 Al at a mean 2.95 Å and 3 Sc at a mean 2.89 Å", "Voronoi_volume_A3": 16.4}, "guest_off_that_site_A": 0.39, "guest_to_neighbours_A": {"Ru": [2.32, 2.52, 2.57], "Al": [2.53, 2.69], "Sc": [2.78, 2.86, 2.89]}, "guest_Voronoi_volume_A3": 15.9, "largest_move_of_the_host_A": 0.21, "guest_Bader_charge_e": -0.67, "segregation_energy_eV": -0.42}}, {"form": "in place of Al, 1.0 Å from the plane (the tightest site)", "such_places_per_nm2": 3.46, "r²SCAN": {"site_without_the_guest": {"neighbours": "3 Ru at a mean 2.74 Å, 6 Al at a mean 2.92 Å and 3 Sc at a mean 2.93 Å", "Voronoi_volume_A3": 16.2}, "guest_to_neighbours_A": {"Ru": [2.43, 2.44, 3.02], "Al": [2.56, 2.7, 2.95, 3.11, 3.15], "Sc": [2.81, 2.88, 2.88]}, "guest_Voronoi_volume_A3": 15.7, "largest_move_of_the_host_A": 0.14, "guest_Bader_charge_e": -0.93, "segregation_energy_eV": -0.32}}, {"form": "in place of Al, 3.5 Å from the plane", "such_places_per_nm2": 3.46, "r²SCAN": {"site_without_the_guest": {"neighbours": "4 Sc at a mean 2.86 Å and 8 Al at a mean 2.92 Å", "Voronoi_volume_A3": 17.1}, "guest_to_neighbours_A": {"Sc": [2.76, 2.78, 2.78, 2.78], "Al": [2.88, 2.9, 2.9, 2.92, 2.92, 2.96, 2.97, 3.03]}, "guest_Voronoi_volume_A3": 16.8, "largest_move_of_the_host_A": 0.1, "guest_Bader_charge_e": -1.58, "segregation_energy_eV": -0.17}}, {"form": "in place of Al, 3.5 Å from the plane (the roomiest site)", "such_places_per_nm2": 3.46, "r²SCAN": {"site_without_the_guest": {"neighbours": "8 Al at a mean 2.92 Å and 4 Sc at a mean 2.90 Å", "Voronoi_volume_A3": 17.5}, "guest_to_neighbours_A": {"Sc": [2.77, 2.8, 2.84, 2.87], "Al": [2.86, 2.88, 2.88, 2.9, 2.91, 2.92, 3.1, 3.18]}, "guest_Voronoi_volume_A3": 17.3, "largest_move_of_the_host_A": 0.1, "guest_Bader_charge_e": -1.58, "segregation_energy_eV": -0.16}}, {"form": "in place of Al, 3.5 Å from the plane", "such_places_per_nm2": 3.46, "r²SCAN": {"site_without_the_guest": {"neighbours": "8 Al at a mean 2.91 Å and 4 Sc at a mean 2.89 Å", "Voronoi_volume_A3": 17.3}, "guest_to_neighbours_A": {"Sc": [2.78, 2.8, 2.81, 2.83], "Al": [2.86, 2.88, 2.88, 2.88, 2.89, 2.94, 2.99, 3.18]}, "guest_Voronoi_volume_A3": 17.0, "largest_move_of_the_host_A": 0.16, "guest_Bader_charge_e": -1.61, "segregation_energy_eV": -0.16}}, {"form": "in place of Al, 1.1 Å from the plane", "such_places_per_nm2": 3.46, "r²SCAN": {"site_without_the_guest": {"neighbours": "3 Ru at a mean 2.71 Å, 6 Al at a mean 2.90 Å and 3 Sc at a mean 2.96 Å", "Voronoi_volume_A3": 16.5}, "guest_to_neighbours_A": {"Ru": [2.36, 2.7, 2.87], "Al": [2.59, 2.89, 2.91, 2.93, 2.97], "Sc": [2.84, 2.85, 3.12]}, "guest_Voronoi_volume_A3": 16.1, "largest_move_of_the_host_A": 0.09, "guest_Bader_charge_e": -0.89, "segregation_energy_eV": -0.13}}], "lowest_form": {"segregation_energy_eV": {"r²SCAN": -0.42, "PBEsol": -0.34, "RPBE": -0.39}, "agreement": "The methods agree on the sign. In r²SCAN, PBEsol and RPBE the interface binds the guest. They span 0.08 eV, or 19% of the largest."}, "cohesion": {"method": "The cell is parted between its two materials by 13 Å of vacuum, with a dipole correction, and relaxed. The change in the work of separation is the guest's energy on the faces less that in its lowest form at the interface (Rice and Wang's measure), so a positive one strengthens it and a negative one embrittles it. This is ideal brittle parting, with no plasticity, and it matters only as far as the guest gathers there. r²SCAN relaxed 3 of the potential's forms on the faces. The two materials stay joined at the cell's second interface.", "lab_check": "This sort missed its lab check, of the sign of a guest's effect on adhesion. With the guest in the lowest form that counted on either face, r²SCAN (in some cases r²SCAN+rVV10) had the right sign in 12 of 13 cases where it lowers a measured adhesion, and in 6 of 11 where it raises one (3 of 11 before we found values on oxides' faces unsound, and stopped counting them). With the guest kept on the wire's face those were 9 of 13 and 9 of 11. Most of the measurements are loose, and a bare face can be far more reactive than a real one.", "doubts": ["Some of these results are doubtful; see the notes after them."], "with_the_guest_on_the_face_of_the_wire": {"form": "in place of Al, 0.1 Å beneath the outermost plane of the face of Al3Sc", "r²SCAN": {"site_without_the_guest": {"neighbours": "6 Al at a mean 2.91 Å and 3 Sc at a mean 2.94 Å"}, "guest_to_neighbours_A": {"Sc": [2.81, 2.81, 2.91], "Al": [2.82, 2.82, 2.85, 2.86, 2.98, 2.98]}, "largest_move_of_the_host_A": 0.09, "guest_Bader_charge_e": -1.45, "change_in_work_function_eV": -0.02, "segregation_energy_eV": -0.56}, "change_in_work_of_separation_eV_per_guest": {"r²SCAN": -0.14, "PBEsol": -0.14, "RPBE": -0.12}, "at_this_coverage": {"r²SCAN": {"J_m2": -0.03, "percent_of_the_clean_work": -0.7}}, "agreement": "The methods agree on the sign. In r²SCAN, PBEsol and RPBE it lowers the work of separation of the interface. They span 0.02 eV, or 14% of the largest."}, "with_the_guest_on_the_face_of_the_other_material": {"form": "1.6 Å beyond the outermost plane of the face of Ru, with one Al site left empty on the other face", "r²SCAN": {"site_without_the_guest": {"neighbours": "6 Al at a mean 2.91 Å and 3 Sc at a mean 2.94 Å"}, "guest_to_neighbours_A": {"Ru": [2.34, 2.34, 2.34]}, "largest_move_of_the_host_A": 0.22, "guest_Bader_charge_e": 0.57, "change_in_work_function_eV": 0.06, "segregation_energy_eV": -0.4}, "change_in_work_of_separation_eV_per_guest": {"r²SCAN": 0.02, "PBEsol": 0.2, "RPBE": 0.1}, "at_this_coverage": {"r²SCAN": {"J_m2": 0.0, "percent_of_the_clean_work": 0.1}}, "agreement": "In PBEsol and RPBE it raises the work of this parting, which isn't the easiest. In r²SCAN the value is within 0.05 eV of zero. They span 0.18 eV, or 90% of the largest."}, "notes_on_the_results": {"doubts": ["The clean Al3Sc parts more easily within itself, so this isn't where the joint would break, and its own atoms may also gain by staying on the other face."]}}, "structure": {"about": "The lowest form at the interface, relaxed in r²SCAN, in Å, from the guest outwards. The interface is normal to z.", "cell": [[8.669, 5.005, 0.0], [-8.669, 5.005, 0.0], [0.0, 0.0, 22.54]], "atoms": "Si 0.00 0.00 0.00; Ru -0.33 -1.45 1.78; Ru -0.94 1.29 1.95; Al 1.61 1.94 -0.22; Ru 1.68 0.53 1.87; Al -1.72 2.05 -0.24; Sc -0.02 1.01 -2.59; Sc -2.76 -0.66 -0.36; Sc 2.79 -0.65 -0.38; Al -1.21 -3.09 -0.26; Al 1.43 -1.49 -2.74; Al -1.44 -1.48 -2.74; Al 1.48 -3.22 -0.20; Ru -2.97 -0.58 2.09; Ru 2.45 -2.15 1.88; Ru 1.07 3.30 1.87; Ru 0.17 0.12 3.99; Al 2.91 1.02 -2.69; Al -2.93 1.01 -2.69; Sc 0.00 4.34 -0.42; Ru -2.36 -3.24 1.91; Ru 0.32 -4.07 1.86; Ru -3.50 2.12 1.90; Al 1.46 3.49 -2.70; Al -1.48 3.50 -2.70; Ru -1.58 4.00 1.87; Ru -1.81 -1.77 4.01; Ru 4.37 -0.15 1.88; Ru 0.86 -2.52 3.96; Al 0.01 -3.98 -2.71; Ru 3.65 2.58 1.87; Ru -2.50 0.96 4.04; Al 4.53 1.72 -0.23; Al -4.56 1.75 -0.24; Ru -0.49 2.87 3.97; Ru 2.83 -0.59 3.99; Ru 2.13 2.08 3.98; Al 1.42 0.20 -5.06; Al -1.45 0.20 -5.05; Al -4.31 -1.51 -2.68; Al 4.32 -1.51 -2.68; Sc -0.01 -2.32 -5.07; Al -0.02 2.67 -5.05; Al 5.72 -0.62 -0.21; Al -5.73 -0.83 -0.28; Ru -5.57 0.24 1.92; Ru -4.54 -0.98 4.03; Ru -0.23 -1.40 6.06; Al 2.87 -2.31 -5.06; Al -2.90 -2.31 -5.06; Ru -0.94 1.32 6.06; Ru 1.71 0.53 6.07; Ru 4.79 1.35 3.98; Sc 2.88 2.69 -5.05; Sc -2.91 2.69 -5.05; Sc -5.81 0.99 -2.70; Sc 5.82 1.02 -2.69; Al 4.33 0.19 -5.06; Al -4.35 0.19 -5.06; Ru -5.13 1.75 3.99; Ru -2.94 -0.60 6.06; Ru 2.42 -2.13 6.07; Ru 5.49 -1.32 3.98; Ru 1.04 3.24 6.02; Ru -2.29 -3.28 6.06; Ru 0.42 -4.06 6.01; Ru -3.60 2.17 6.07; Ru -1.62 4.06 6.02; Al -0.02 -0.63 -7.42; Ru 4.37 -0.18 6.07; Ru 3.66 2.47 6.07; Al -1.46 1.86 -7.41; Al 1.42 1.87 -7.42; Sc 2.87 -0.63 -7.44; Sc -2.91 -0.63 -7.43; Ru 0.12 0.13 8.13; Al -1.48 -3.14 -7.42; Al 1.42 -3.13 -7.43; Ru -7.17 -0.19 3.96; Ru -5.61 0.19 6.06; Ru 7.48 0.57 3.96; Ru -1.81 -1.73 8.14; Ru -2.53 0.94 8.14; Ru -0.61 2.87 8.08; Sc -0.02 4.37 -7.43; Ru 0.96 -2.64 8.17; Ru 2.01 2.06 8.17; Ru 2.84 -0.60 8.21; Al 4.31 1.87 -7.43; Al 7.20 0.19 -5.07; Al -4.36 1.87 -7.43; Al -7.23 0.18 -5.07; Ru -1.10 -4.35 8.08; Ru -4.48 -1.01 8.14; Al 5.76 -0.63 -7.43; Al -5.80 -0.62 -7.42; Ru 4.82 1.40 8.13; Ru -5.10 1.69 8.13; Sc -0.02 1.03 -9.79; Ru 5.55 -1.21 8.17; Al -1.50 -1.45 -9.78; Al 1.41 -1.45 -9.82; Al -2.92 1.03 -9.79; Al 2.86 1.05 -9.82; Al -1.42 0.20 10.24; Al 1.48 0.31 10.25; Al -1.46 3.54 -9.78; Al 1.41 3.58 -9.78; Al -0.05 -3.97 -9.78; Sc -0.18 -2.26 10.44; Al 0.11 2.74 10.38; Ru -7.11 -0.31 8.08; Al -4.35 -1.44 -9.79; Al 4.29 -1.45 -9.81; Al 2.74 -2.23 10.25; Al -3.01 -2.32 10.24; Al 4.30 0.13 10.25; Sc -2.88 2.63 10.44; Al -4.40 0.32 10.24; Sc 2.91 2.85 10.44; Sc 5.72 1.05 -9.80; Sc -5.80 1.07 -9.80; Al 7.10 0.09 10.38; Al -7.36 0.38 10.38"}, "run_times": ["relaxations with the learned potential PET-MAD, which propose the guest's sites, 3 runs (108 to 124 atoms): 76 to 283 s each on 16 vCPUs (AMD EPYC, Intel Xeon).", "r²SCAN relaxation, 19 runs (108 to 124 atoms): 72 to 578 s each on 8 vCPUs (AMD EPYC, AMD EPYC 9755, Intel Xeon).", "r²SCAN single point, with a search for lower electronic states, in the DFT code, 2 runs (108 atoms): 221 to 344 s each on 8 vCPUs (AMD EPYC).", "PBEsol stresses of the perfect crystal, for its lattice, in the DFT code (4 atoms): 5 s on 16 vCPUs (AMD EPYC).", "PBEsol single point, with a search for lower electronic states, in the DFT code, 2 runs (108 atoms): 75 to 120 s each on 8 vCPUs (AMD EPYC, Intel Xeon).", "RPBE stresses of the perfect crystal, for its lattice, in the DFT code (4 atoms): 5 s on 16 vCPUs (AMD EPYC).", "RPBE single point, with a search for lower electronic states, in the DFT code, 2 runs (108 atoms): 100 to 101 s each on 8 vCPUs (AMD EPYC).", "r²SCAN single point, with a search for lower electronic states, in the DFT code, 9 runs (124 atoms): 418 to 1,312 s each on 16 vCPUs (AMD EPYC, Intel Xeon).", "PBEsol single point, with a search for lower electronic states, in the DFT code, 2 runs (124 atoms): 132 to 504 s each on 16 vCPUs (AMD EPYC, Intel Xeon).", "RPBE single point, with a search for lower electronic states, in the DFT code, 2 runs (124 atoms): 197 to 222 s each on 16 vCPUs (AMD EPYC).", "r²SCAN single point, with a search for lower electronic states, in the DFT code (124 atoms): 45 s on one H200.", "PBEsol single point, with a search for lower electronic states, in the DFT code, 2 runs (124 atoms): 28 to 30 s each on one H100.", "PBEsol single point, with a search for lower electronic states, in the DFT code (124 atoms): 22 s on one H200.", "RPBE single point, with a search for lower electronic states, in the DFT code, 2 runs (124 atoms): 22 to 27 s each on one H100.", "RPBE single point, with a search for lower electronic states, in the DFT code (124 atoms): 21 s on one H200."]}